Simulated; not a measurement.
{"title": "Selective deposition: binding and first reactions of Hf(NMe₂)₄ [tetrakis(dimethylamido)hafnium] on TiN(111), with a full layer of O in the places of the next N, and H on one O in three", "notation": "A star marks what is bound to the surface. NMe₂ is dimethylamido.", "series": [{"series": "Selective deposition: Hf(NMe₂)₄ [tetrakis(dimethylamido)hafnium] on each surface", "what_changes": "the surface"}, {"series": "Selective deposition: each precursor on TiN(111), with a full layer of O in the places of the next N, and H on one O in three", "what_changes": "the precursor"}], "method": {"slab": "The slab was cut from the bulk crystal, with 7 atomic layers, of which 4 are Ti. The lowest 3 are held at the bulk's places. A held layer of O covers its back. For this record DFT relaxed all but the 48 held atoms of the slab's 112 (Ti₄₈N₃₆H₄O₂₄), in a periodic cell of 10.35 by 10.35 Å at 120° (0.93 nm²) that is 32.5 Å high.", "dft": "Plane-wave PAW DFT, with a cutoff of 540 eV (around which the plane waves fade out), a 3×3 mesh of k-points shifted from Γ by 0.5 and 0.5 of a step, Gaussian smearing of 0.2 eV and a dipole correction. Each gas is one molecule in a box, at the same cutoff. Structures were converged on r²SCAN+rVV10's own forces, to 0.03 eV/Å unless a doubt says otherwise, by our optimiser, in which a learned potential only chooses the next point. Each energy is then a single point with a search for lower electronic states, magnetic ones included. The values in optB88-vdW, rev-vdW-DF2 and RPBE are such single points on r²SCAN+rVV10's structures, and not those methods' own minima or saddles. RPBE has no dispersion term, so can put a state that dispersion binds, as it does a large adsorbed molecule, far too high.", "search_for_poses": "Poses of the whole molecule were proposed by the learned potential PET-MAD-S 1.6.0 and another learned potential, from 240 starts and by brief heating. DFT relaxed 10 of the lowest. The bound state is the lowest that stayed whole, of those and of the reactions' own starts, and a lower one may exist.", "search_for_reactions": "The sorts of reaction were chosen by rule, from the molecule's groups and the face's sites. Each was searched with the potential PET-MAD (PET-MAD-S 1.6, learned from r²SCAN without spin), with D3(BJ) added, from many docked starts at a few sites of each kind and from the lowest poses, by climbing from half-made bonds and by driving them. DFT followed the likeliest paths of the likeliest sorts, going by their tops and by how firmly their products are held. A product is its own path's, and a lower one may lie at another site. No barrier was searched for between the gas, the bound state and a path's own start. A lower path, or another reaction altogether, may exist.", "states": "All of these are r²SCAN+rVV10's, unless a key names another method. An atom's number is its place in the cell, and a bonded neighbour is any atom within about 1.3 times the sum of the covalent radii, which at a saddle can be a mere contact. Energies count from the surface before the step, with any arriving gas far away. An imaginary wavenumber is from DFT's curvature along a direction that the optimiser's model gave, so its size is a lower limit. Where a molecule has no bound empty level, its LUMO is a state of its box. A d band's centre is taken from 10 eV below the Fermi level to 5 eV above. The dipole is the whole cell's, and is positive where its positive end is on top. Positions are those of the molecule and the atoms that hold it, with the vacuum along +z."}, "known_errors": ["This method's transition states missed our check against measurements: r²SCAN+rVV10 put 18 of 19, mostly of small molecules on silicon and metals, lower against the gas than experiments do, and was off by 0.38 eV on average (76% of their mean size, or 3.7 decades in a rate at 250 °C), and rev-vdW-DF2 by 0.30 eV (59%). A second check judged r²SCAN+rVV10's mean errors by pass marks that we fixed beforehand. Its measurements are mostly of small molecules, and its desorptions mostly of weakly bound ones, near 200 K. The 55 free-energy barriers to desorption from metals were 22% off, mostly too high, which passes, but is no better than guessing one value for all (rev-vdW-DF2 was 30% off, mostly too low, and misses). Without Au and Ag r²SCAN+rVV10's error is 32%, which would miss. The 31 on bare oxides and graphite were 18% off, which passes (rev-vdW-DF2 was 29% off, and misses). The 20 prefactors of desorption were 1.5 decades off, mostly too high, which only just passes, but is no better than guessing one value for all. The 16 free-energy barriers to a first reaction on metals were 26% off, mostly too low, which misses (rev-vdW-DF2 was 26% off, mostly too low, and misses). The 14 free-energy barriers to a layer's decomposition on metals were 51% off, mostly too high, which misses, and is no better than guessing one value for all (rev-vdW-DF2 was 50% off, and misses). The worst was four times too high, in a perfect layer that left its fragments no free site, and 3 more layers gave no value. The 10 chances that a precursor reacts at a collision were 4.2 decades off, too high in 8, which misses, and is no better than guessing one value for all (rev-vdW-DF2 was 4.0 decades off, too high in 8, and misses). About half of those references are our estimates from the dose that saturates a face, whereas the calculation is for its best site. The 12 chances that H₂ or CH₄ reacts at a collision with a metal were 1.6 decades off, too high in 12, which passes (rev-vdW-DF2 was 1.0 decades off, too high in 10, and passes). The 43 full layers' densities were 27% off, which misses. On metals the outcome was right for 42 of 43 molecules that react on heating, and 18 of 27 that leave whole, which misses. Another 5 of its slowest cases hadn't ended. No rate was checked for a precursor of Mo, Ru or Hf, on a native oxide, or for any precursor on a layer.", "In r²SCAN+rVV10, 39 bound states moved by 0.02 eV on average (1% of the binding), and by 0.2 eV at most. The tops of 34 fastest reactions moved by 0.11 eV (11% of the barrier): four were lower by 0.1 to 0.5 eV, and three were higher, the worst by 0.8 and 1.2 eV. Once a slower reaction's top fell by 0.5 eV, which made it the fastest. Both searches share their potentials and their rules for sites, so they can miss the same path.", "Outside the rates, energies are electronic ones, extrapolated to no smearing, with no zero-point, thermal or entropy terms and no spin–orbit coupling. They hold for this slab and coverage, and the slab's size wasn't varied for this case.", "The face is one ideal slab, without steps, defects or impurities other than any that its description names, and it carries one such molecule in each cell.", "These are calculated steps on ideal slabs, and no forecast of whether or where a film grows, even where the methods agree. A rule that we built on such steps called 22 of 50 published cases of selective deposition rightly (44%), where always saying “no selectivity” gets 25.", "Our oxidised TiN ends in a closed, ordered layer, in which each O is bonded to three Ti, with no terminal OH or open Ti. In r²SCAN+rVV10 at 250 °C, eight inhibitors reacted 3 to 26 decades more slowly on it than on our amorphous TiO₂, so a real, disordered oxide on TiN may be far more reactive."], "doubts": ["The full, ordered layer is an idealised ending.", "Some of these results are doubtful; see the notes after them."], "binding": {"value": {"quantity": "adsorption energy, which is negative where it binds. With its sign turned it's the barrier to desorption, if none lies in the way of adsorption", "eV": {"r²SCAN+rVV10": -0.66, "optB88-vdW": -0.79, "rev-vdW-DF2": -0.55, "RPBE": 0.26}, "agreement": "The slab's 3 methods with dispersion agree on the sign, and span 0.24 eV, or 36% of r²SCAN+rVV10's value. RPBE, without dispersion, has the opposite sign to r²SCAN+rVV10."}, "relaxed_poses_above_the_lowest_in_r²SCAN+rVV10_eV": "0.00 (it reacted), 0.66 (it reacted), 0.66 (it reacted), 0.66 (it reacted), 0.67 (it reacted), 0.68 (it reacted), 0.69 (it reacted), 0.71 (it reacted), 2.15 (it reacted), 3.09. These are the relaxations' own energies, before any search for a lower magnetic state.", "held_by": "no bond or hydrogen bond, going by distances", "shortest_distances_Å": {"its H to the face's H": 2.07}, "states": {"the surface alone": {"bonded_neighbours_Å": {"Ti79": "O91 1.97, O90 1.97, O93 2.13, N64 2.03, N66 2.12, N67 2.12", "H86": "O85 0.96"}, "bader_charges_e": {"Ti79": 1.99, "H86": 0.61}, "work_function_eV": 3.53, "d_band_centres_from_the_fermi_level_eV": {"Ti79": 0.62}, "dipole_e_Å": 1.23}, "the free molecule": {"bonded_neighbours_Å": {"Hf113": "N115 2.03, N133 2.03, N142 2.04, N124 2.04", "H128": "C123 1.10", "H148": "C143 1.10"}, "bader_charges_e": {"Hf113": 2.4, "H128": -0.02, "H148": -0.03}, "homo_lumo_gap_eV": {"r²SCAN+rVV10": 4.44}}, "the bound molecule": {"bonded_neighbours_Å": {"Ti79": "O91 1.97, O90 1.97, O93 2.13, N64 2.03, N66 2.12, N67 2.12", "H86": "O85 0.96", "Hf113": "N115 2.03, N124 2.04, N142 2.04, N133 2.04", "H128": "C123 1.10", "H148": "C143 1.10"}, "bader_charges_e": {"Ti79": 1.99, "H86": 0.61, "Hf113": 2.4, "H128": 0.01, "H148": -0.03, "sum over the atoms from the gas": 0.02}, "work_function_eV": 3.51, "dipole_e_Å": 1.24}}, "vibrations": {"method": "r²SCAN+rVV10, harmonic, with imaginary wavenumbers written as negative", "moving_atoms": "C8H24HfN4", "zero_point_energy_less_the_reactants_eV": 0.02, "wavenumbers_per_cm": [3079, 3070, 3067, 3048, 3047, 3043, 3027, 3004, 2994, 2991, 2972, 2962, 2961, 2959, 2949, 2933, 2931, 2926, 2922, 2921, 2917, 2913, 2897, 2889, 1517, 1513, 1511, 1508, 1497, 1496, 1493, 1493, 1477, 1475, 1473, 1471, 1463, 1461, 1459, 1458, 1455, 1451, 1448, 1442, 1432, 1429, 1416, 1415, 1283, 1278, 1277, 1275, 1180, 1175, 1173, 1166, 1151, 1151, 1150, 1143, 1101, 1099, 1096, 1095, 1082, 1080, 1078, 1074, 988, 967, 963, 959, 535, 531, 529, 525, 336, 312, 305, 300, 287, 286, 283, 271, 265, 263, 261, 250, 209, 208, 203, 189, 178, 171, 148, 139, 99, 83, 80, 76, 67, 60, 49, 47, 44, 32, 25, 17, 13, -5, -8]}, "positions_Å": "N64 -0.88 7.47 13.06; N66 1.73 5.98 13.07; N67 1.73 8.95 13.06; Ti79 0.78 7.47 14.24; O85 -2.58 7.47 15.38; H86 -2.60 7.50 16.34; O90 0.00 5.97 15.27; O91 0.00 8.96 15.26; O93 2.58 7.47 15.38; Hf113 -1.24 8.89 20.41; C114 0.35 10.82 21.92; N115 -0.97 10.65 21.36; C116 -1.81 11.82 21.55; H117 0.88 11.68 21.47; H118 0.33 10.97 23.01; H119 0.97 9.93 21.73; H120 -1.95 12.05 22.61; H121 -2.79 11.66 21.10; H122 -1.36 12.71 21.08; C123 0.64 7.48 18.42; N124 0.18 8.74 18.96; C125 0.95 9.85 18.42; H126 1.71 7.32 18.63; H127 0.10 6.64 18.87; H128 0.48 7.42 17.34; H129 0.60 10.80 18.84; H130 0.87 9.90 17.32; H131 2.02 9.76 18.65; C132 -1.59 6.01 21.26; N133 -1.12 7.31 21.70; C134 -0.62 7.27 23.05; H135 -2.01 6.07 20.24; H136 -2.39 5.62 21.91; H137 -0.78 5.26 21.24; H138 -0.29 8.25 23.38; H139 -1.40 6.93 23.76; H140 0.23 6.57 23.16; C141 -4.23 8.49 20.36; N142 -3.09 8.85 19.54; C143 -3.47 9.07 18.17; H144 -3.93 8.30 21.40; H145 -4.98 9.30 20.38; H146 -4.74 7.59 19.99; H147 -2.60 9.33 17.56; H148 -3.97 8.18 17.74; H149 -4.19 9.89 18.07"}, "reactions": [{"sort": "exchange of its NMe₂ with the face's O–H", "equation": "O–H* + Hf(NMe₂)₄ → O–Hf(NMe₂)₃* + HNMe₂, with further changes of bonds", "reacting_bonds": {"where_the_path's_search_began": "at an OH bonded to three Ti, with that group's own hydrogen", "bonds_to_form": ["H94–N124", "Hf113–O93"], "bonds_to_break": ["O93–H94"], "bonds_free_to_break_or_stay": ["Hf113–N124"]}, "outcome": "No barrier was found along this path. DFT followed it downhill to the reacted state. It starts 0.58 eV below the reactants apart, with the gas's nearest atom 2.4 Å from one of the surface's.", "doubts": ["Some of these results are doubtful; see the notes after them."], "values": [{"quantity": "energy of the path's last minimum, from the reactants apart. It lies near or above the products apart, and no barrier between the two is known", "eV": {"r²SCAN+rVV10": -3.06, "optB88-vdW": -3.14, "rev-vdW-DF2": -2.7, "RPBE": 0.25}, "agreement": "The slab's 3 methods with dispersion agree on the sign, and span 0.44 eV, or 14% of r²SCAN+rVV10's value. RPBE, without dispersion, has the opposite sign to r²SCAN+rVV10."}, {"quantity": "reaction energy with the by-product in the gas, from the reactants apart", "eV": {"r²SCAN+rVV10": -3.21, "optB88-vdW": -3.23, "rev-vdW-DF2": -2.91, "RPBE": -1.26}, "agreement": "The slab's 3 methods with dispersion agree on the sign, and span 0.32 eV, or 10% of r²SCAN+rVV10's value. RPBE, without dispersion, has the same sign as r²SCAN+rVV10."}], "states": [{"state": "the path's start", "is": "no minimum, but the point from which DFT's free relaxation began, as the potential's search placed it", "energy_eV": -0.58, "lengths_Å": {"H94–N124": 3.41, "Hf113–O93": 5.2, "O93–H94": 0.96, "Hf113–N124": 2.04}}, {"state": "the path's end", "is": "a minimum", "energy_eV": -3.06, "lengths_Å": {"H94–N124": 1.03, "Hf113–O93": 2.43, "O93–H94": 2.42, "Hf113–N124": 2.29}, "bonded_neighbours_Å": {"O93": "Ti79 2.04, Ti83 2.09, Ti82 2.11, Hf113 2.43", "H94": "N124 1.03", "Hf113": "N133 2.02, N142 2.12, N124 2.29, N115 2.34, O91 2.41, O93 2.43, O90 2.64", "N124": "H94 1.03, C125 1.47, C123 1.47, Hf113 2.29"}, "bader_charges_e": {"O93": -1.33, "H94": 0.48, "Hf113": 2.53, "N124": -1.16}, "work_function_eV": 2.95, "dipole_e_Å": 1.52, "other_bonds_since_the_reactants": "H86–N115, O90–Hf113 and O91–Hf113 formed, and O85–H86 parted"}, {"state": "the surface after the step", "is": "a minimum", "lengths_Å": {"Hf113–O93": 2.14}, "bonded_neighbours_Å": {"O93": "Ti79 2.09, Ti82 2.09, Ti83 2.11, Hf113 2.14", "Hf113": "N133 2.03, N142 2.05, N115 2.33, O93 2.14, O90 2.30, O91 2.33"}, "bader_charges_e": {"O93": -1.35, "Hf113": 2.55}, "work_function_eV": 3.12, "dipole_e_Å": 1.44, "other_bonds_since_the_reactants": "H86–N115, O90–Hf113 and O91–Hf113 formed, and O85–H86 parted"}, {"state": "the leaving gas", "is": "a molecule of C₂H₇N", "lengths_Å": {"H94–N124": 1.01}, "bonded_neighbours_Å": {"H94": "N124 1.01", "N124": "H94 1.01, C123 1.45, C125 1.45"}, "bader_charges_e": {"H94": 0.34, "N124": -1.03}, "homo_lumo_gap_eV": {"r²SCAN+rVV10": 5.15}}], "positions_Å": {"the surface after the step": "Ti79 0.84 7.47 14.07; Ti82 3.47 5.96 14.30; Ti83 3.47 8.97 14.29; H86 -1.73 7.43 16.77; O90 0.06 6.08 15.38; O91 0.04 8.87 15.35; O93 2.47 7.45 15.38; Hf113 1.01 7.47 16.94; C114 -1.70 8.59 18.41; N115 -1.20 7.42 17.66; C116 -1.56 6.16 18.33; H117 -2.74 8.43 18.71; H118 -1.10 8.75 19.30; H119 -1.66 9.47 17.77; H120 -1.05 6.09 19.29; H121 -1.27 5.32 17.70; H122 -2.65 6.11 18.48; C132 1.18 10.47 18.16; N133 1.65 9.13 17.92; C134 3.09 9.04 18.18; H135 0.12 10.56 17.89; H136 1.76 11.20 17.58; H137 1.27 10.75 19.22; H138 3.48 8.05 17.94; H139 3.64 9.76 17.55; H140 3.32 9.25 19.23; C141 1.93 6.38 19.71; N142 1.56 6.08 18.34; C143 1.52 4.64 18.16; H144 2.93 6.01 19.95; H145 1.90 7.45 19.90; H146 1.23 5.89 20.42; H147 1.27 4.39 17.13; H148 2.50 4.18 18.37; H149 0.79 4.17 18.84"}, "notes_on_the_results": {"doubts": ["By the path's end, H86–N115 formed, and O85–H86 parted too. The energies include that.", "In the path's start the molecule comes within 3.0 Å of its periodic image, so the values are those of a crowded layer."]}}], "rates": {"about": "Rates are by transition-state theory, from each named method's energies on r²SCAN+rVV10's structures, with a value for each temperature. The spread is the range of the methods' logarithms. rev-vdW-DF2 and optB88-vdW are close kin, so their agreement shows little. Gases are ideal, with their translation, rigid rotation, symmetry number and spin. Calculated vibrations are r²SCAN+rVV10's harmonic ones, of the whole molecule and of the surface's light atoms that it engages. A small imaginary one counts as real, and any under 50 cm⁻¹ is raised to that. Every site is taken to cover 0.2 nm², to match the calculated one, to ignore its neighbours and to trap each molecule that strikes it while it's empty. Desorption follows from that by detailed balance. “At once” marks a constant over kT/h, about 10¹³ s⁻¹, where this theory fails and no spread is given. A reaction's rate is how fast an unreacted site is converted for good, if that were its only reaction. A product can fall back until its by-product leaves, or until a further step uses it up, which is assumed to take a second. Only the time that a site spends unreacted is counted, so a rate can exceed that step's. A reaction with no barrier, whose product lies below the bound molecule, is taken straight from the gas, with no wait as that molecule, so its rate is an upper limit. The rate includes the wait for a molecule, so it can't exceed the collisions, and methods that all reach that limit may still differ on the barrier. Tunnelling, other conformers and a weakly bound molecule's free gliding are left out, so the spread isn't the whole error. These are single steps on an ideal face, and not rates of growth.", "celsius": [150, 250, 350, 450], "gas_pressure_Pa": 10, "log10_collisions_with_a_site_per_second": [4.1, 4.1, 4.0, 4.0], "the_whole_molecule": {"vibrations": "calculated", "entropy_of_adsorption_J_per_mol_K_at_250_C_and_1_bar": -199, "desorption": {"log10_prefactor_per_second_at_250_C": 18.2, "arrhenius_activation_energy_eV_at_250_C": {"r²SCAN+rVV10": 0.55, "optB88-vdW": 0.68}, "log10_rate_constant_per_second": {"r²SCAN+rVV10": [11.6, 12.9, "at once", "at once"], "rev-vdW-DF2": ["at once", "at once", "at once", "at once"], "optB88-vdW": [10.1, 11.7, 12.7, "at once"]}}, "log10_share_of_sites_taken_if_it_did_not_react": {"r²SCAN+rVV10": [-7.5, -8.8, -9.7, -10.3], "rev-vdW-DF2": [-8.8, -9.9, -10.6, -11.1], "optB88-vdW": [-6.0, -7.6, -8.7, -9.4], "spread": [2.8, 2.3, 1.9, 1.7]}}, "reactions": [{"equation": "O–H* + Hf(NMe₂)₄ → O–Hf(NMe₂)₃* + HNMe₂, with further changes of bonds", "note": "No barrier was found on the path to its product, so its rate is an upper limit.", "vibrations": "calculated", "log10_chance_that_a_colliding_molecule_reacts_before_it_leaves": {"r²SCAN+rVV10": [0.0, 0.0, 0.0, 0.0], "rev-vdW-DF2": [0.0, 0.0, 0.0, 0.0], "optB88-vdW": [0.0, 0.0, 0.0, 0.0], "spread": [0.0, 0.0, 0.0, 0.0]}, "log10_rate_per_site_per_second": {"r²SCAN+rVV10": [4.1, 4.1, 4.0, 4.0], "rev-vdW-DF2": [4.1, 4.1, 4.0, 4.0], "optB88-vdW": [4.1, 4.1, 4.0, 4.0], "spread": [0.0, 0.0, 0.0, 0.0]}}]}, "notes_on_the_results": {"doubts": ["The search for poses also met a reacted state (Hf(NMe₂)₄ → HfC₈H₂₄N₄(H₂)*, with what it took from the face in brackets) at about -3.7 eV in r²SCAN+rVV10, below the bound molecule and every product on the surface that is given. No path to it is given, so the molecule may be held more firmly than these values and rates suggest."]}, "run_times": ["placing of the adsorbate's starts, by geometry alone: 5 s on 4 vCPUs (AMD EPYC).", "relaxations with a learned potential, and not DFT, 2 runs (149 atoms): 9 to 76 s each on one shared H100.", "anneals by molecular dynamics, and relaxations with a learned potential, and not DFT, 2 runs (139 to 149 atoms): 30 to 76 s each on one shared H100.", "search for poses with the learned potential PET-MAD-S 1.6.0 and D3 (149 atoms): 2,376 s on 16 vCPUs (AMD EPYC).", "r²SCAN+rVV10 relaxation, with the learned potential PET-MAD choosing the steps, 15 runs (112 to 149 atoms): 139 to 1,217 s each on 16 vCPUs (AMD EPYC).", "r²SCAN+rVV10 single point, with a search for lower electronic states, 8 runs (112 to 149 atoms): 625 to 1,210 s each on 16 vCPUs (AMD EPYC).", "r²SCAN+rVV10 relaxation of a molecule in the DFT code, with the learned potential PET-MAD choosing the steps (37 atoms): 101 s on 16 vCPUs (AMD EPYC).", "r²SCAN+rVV10 single point of a molecule in the DFT code, with a search for lower electronic states (37 atoms): 54 s on 16 vCPUs (AMD EPYC).", "search for the step's paths with the learned potential PET-MAD and D3(BJ) (149 atoms): 4,248 s on 16 vCPUs (Intel Xeon).", "r²SCAN+rVV10 search for saddles and their ends in the DFT code, with the learned potential PET-MAD choosing the steps (149 atoms): 2,033 s on 16 vCPUs (AMD EPYC).", "r²SCAN+rVV10 relaxation of a molecule in the DFT code, with the learned potential PET-MAD choosing the steps (10 atoms): 24 s on 8 vCPUs (AMD EPYC).", "r²SCAN+rVV10 single point of a molecule in the DFT code, with a search for lower electronic states (10 atoms): 22 s on 8 vCPUs (AMD EPYC).", "rev-vdW-DF2 single point of a molecule in the DFT code, with a search for lower electronic states (37 atoms): 31 s on 16 vCPUs (AMD EPYC).", "optB88-vdW single point of a molecule in the DFT code, with a search for lower electronic states (37 atoms): 23 s on 16 vCPUs (AMD EPYC).", "RPBE single point of a molecule in the DFT code, with a search for lower electronic states (37 atoms): 22 s on 16 vCPUs (AMD EPYC).", "rev-vdW-DF2 single point of a molecule in the DFT code, with a search for lower electronic states (10 atoms): 15 s on 8 vCPUs (AMD EPYC).", "optB88-vdW single point of a molecule in the DFT code, with a search for lower electronic states (10 atoms): 31 s on 8 vCPUs (Intel Xeon).", "RPBE single point of a molecule in the DFT code, with a search for lower electronic states (10 atoms): 9 s on 8 vCPUs (AMD EPYC).", "rev-vdW-DF2 single point, with a search for lower electronic states, 2 runs (112 to 149 atoms): 385 to 504 s each on 16 vCPUs (AMD EPYC).", "optB88-vdW single point, with a search for lower electronic states, 2 runs (112 to 149 atoms): 299 to 472 s each on 16 vCPUs (AMD EPYC).", "RPBE single point, with a search for lower electronic states, 2 runs (112 to 149 atoms): 316 to 378 s each on 16 vCPUs (AMD EPYC).", "rev-vdW-DF2 single points on 2 structures in the DFT code, with a search for lower electronic states (149 atoms): 820 s on 16 vCPUs (AMD EPYC).", "optB88-vdW single points on 2 structures in the DFT code, with a search for lower electronic states (149 atoms): 810 s on 16 vCPUs (AMD EPYC).", "RPBE single points on 2 structures in the DFT code, with a search for lower electronic states (149 atoms): 867 s on 16 vCPUs (AMD EPYC).", "r²SCAN+rVV10 force constants by finite differences in the DFT code, 13 runs (37 to 149 atoms): 1,737 to 4,610 s each on 16 vCPUs (AMD EPYC).", "r²SCAN+rVV10 force constants by finite differences in the DFT code (10 atoms): 208 s on 8 vCPUs (AMD EPYC)."]}